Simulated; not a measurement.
{"formula": "TaV2C2", "space_group": "R-3m", "property": "optical response and colour of a metal", "method": {"name": "r²SCAN", "program": "dft", "known_error": "In our tests on 21 metals, its reflectance near 633 nm missed the measured one by 4 percentage points in the median, but by 19 to 28 in copper, TiN and AuAl₂, and in an earlier test by 38 in VN."}, "notes": ["The spectrum is that of independent particles, without local fields or spin–orbit coupling. The free electrons' damping isn't calculated, but taken as 0.1 eV. The transitions between bands are smeared by 0.1 eV, and their lifetimes, which would smooth peaks and dips, are left out.", "A reflectance is a flat surface's at normal incidence, and the colour is that of its mirror reflection in daylight. They and ε are means over polarisations. The film is free-standing and has that mean ε, and the sunlight is AM1.5G. The sphere is far smaller than the wavelength, and a value for a range is a mean over photon energy.", "The lowest plasmon is taken as the first energy at which ε₁ rises through zero with an ε₂ under 2, or under 5 if that zero is sharp. The strongest peak of energy loss can lie far higher. Over 8 eV ε₁ often grazes zero, so the plasmon can be many eV wide, and another zero could have counted. Its energy hasn't been tested against measurement."], "structure": {"cell": {"a": 3.02, "c": 21.026}, "sites": [["Ta", "3a", 0, 0, 0], ["V", "6c", 0, 0, 0.2195], ["C", "6c", 0, 0, 0.3985]], "relaxed_in": "r²SCAN", "starting_structure": "a calculated one from the Alexandria database"}, "values": {"unscreened_plasma_energy_of_free_electrons_eV": 4.81, "least_unscreened_plasma_energy_over_polarisations_eV": 4.74, "polarisation_of_plasmon_and_onset": "none, as they are those of the mean ε", "lowest_plasmon_eV": 10.38, "interband_onset_eV": null, "reflectance_percent": {"450 nm": 52, "550 nm": 54, "633 nm": 54, "650 nm": 55}, "permittivity_at_633_nm": {"ε1": 1.8, "ε2": 22}, "interband_ε2": {"0.5 eV": 63, "0.75 eV": 31, "1 eV": 26, "1.25 eV": 30, "1.5 eV": 27, "2 eV": 22, "3 eV": 15, "5 eV": 11}, "colour_CIELAB": {"L*": 78, "a*": 1, "b*": 2, "C*": 2}, "sunlight_absorbed_by_an_opaque_piece_percent": 42, "daylight_through_a_10_nm_film_percent": 21, "width_of_hyperbolic_range_eV": 0.0, "absorption_of_a_small_sphere_in_water_um2_per_um3": {"400 to 700 nm": 13, "700 to 1350 nm": 5.1}, "mean_interband_ε2_from_800_to_2500_nm": 33}, "ground_state": {"method": "r²SCAN", "program": "dft", "energy_above_hull_meV_per_atom": 66, "magnetic_order": "none"}, "notes_on_the_results": {"notes": ["The free electrons' plasma energy is 4.81 eV (4.7 across c and 4.9 along c). The mean ε₁ first rises through zero at 1.06 eV, but with an ε₂ of 30 that is too damped to count as a plasmon. The lowest zero that is sharp, or has little loss, is the plasmon at 10.38 eV.", "The mean ε₂ of the transitions between bands is already over 1 at 0.3 eV, the lowest energy that is looked at, so no onset is given. A clear window, in which it stays under 1 just above the plasmon, is looked for only where the plasmon lies under 5 eV.", "At 633 nm, by axis, ε is 2.7 + 23i across c and −0.19 + 21i along c.", "The absorption of a small sphere of it in water has no strong, clear peak between 0.5 and 5 eV, but rises to 47 μm² per μm³ by 5 eV. The sphere's plasmon needs ε₁ near −3.5 and a small ε₂.", "From 1.61 eV to 1.97 eV, ε₁ is negative for one polarisation and positive for another, and that is the widest of several such stretches. But to count as hyperbolic it has to be larger in size than ε₂ in both, and no such range is 0.05 eV wide. Within that stretch it comes nearest at 1.65 eV, where ε is 0.94 + 23i across c and −0.98 + 26i along c."]}, "run_times": {"this_property": ["r²SCAN single point with independent-particle optics (5 atoms, 1,058 k-points, 34 empty bands): 24 min on 4 vCPUs (AMD EPYC)."]}}